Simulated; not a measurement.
{"formula": "Fe13Si2", "space_group": "P-1", "property": "orbital make-up of the electronic states", "method": {"name": "r²SCAN, with Löwdin's projections of the states", "program": "our DFT code", "known_error": "In our tests on 61 crystals, our DFT code and VASP agreed within 0.05 eV on a centre and 1 point on a share nine times in ten, but another choice of orbitals often changes a share by 10 to 60% of itself, and typically moves a centre by 0.1 eV, or by 0.3 for an early metal's d and 0.7 for a metal's p."}, "notes": ["Our DFT code projects the states on free atoms' orbitals, made orthogonal by Löwdin's method, and our own script averages over energy, so counts and shares are approximate.", "A shell's centre is the mean energy of the middle 80% of its filled states, over all its element's atoms, and its marks are the means around their 10% and 90% points. Its count includes its share of the bonds, so a formally empty shell has one too.", "Energies are from the Fermi level, and states are counted down to −12 eV, or −17 for Si 3p. A shell may have gaps between its marks, so its centre is a mean and needn't be a level. Weight in a distant band can pull a mark far out, and the centre too.", "Densities of states are of both spins, and are converged to about 5%, except beside narrow peaks and in dips. Those at the Fermi level are averaged over about 0.1 eV, so beside a steep edge they take in its tail.", "The rest of the states lies in shells that aren't named, such as most elements' outer s, or in no orbital, as between the atoms. Most metals' empty p shells aren't projected on, so their neighbours' counts and shares take in part of that weight.", "The remaining notes are on the crystal's structure and ground state.", "r²SCAN puts the magnetic metals Cr, Fe and Co too low in energy beside many of their compounds, so one that has been made can seem unstable, most of all where that element is among its competing phases.", "r²SCAN can give a metal moments that are too large, or that the real one lacks, and can choose the wrong order."], "values": {"filled_shells": {"Fe 3d": {"electrons_per_atom": 6.8, "centre_eV": -2.51, "lower_mark_eV": -4.7, "upper_mark_eV": -0.8}, "Si 3p": {"electrons_per_atom": 3.3, "centre_eV": -4.61, "lower_mark_eV": -6.9, "upper_mark_eV": -1.5}}, "states_at_the_fermi_level_per_eV_per_atom": 0.47, "mean_states_per_eV_per_atom_in_ranges_from_the_fermi_level": {"−1.5 to 0 eV": 1.11, "−0.3 to 0 eV": 0.56, "0 to 0.3 eV": 0.47, "0 to 1.5 eV": 0.53}, "shares_at_the_fermi_level_percent": {"Fe 3d": 79, "Si 3p": 6, "the rest": 14}, "states_at_the_fermi_level_per_eV_per_atom_of_its_element": {"Fe 3d": 0.43, "Si 3p": 0.22}}, "structure": {"cell": {"a": 4.688, "b": 6.233, "c": 6.955, "alpha": 111.25, "beta": 104.33, "gamma": 102.17}, "sites": [["Fe", "1a", 0, 0, 0], ["Fe", "2i", 0.0657, 0.4617, 0.333], ["Fe", "2i", 0.1209, 0.9352, 0.6661], ["Fe", "2i", 0.2023, 0.3986, 0.0021], ["Fe", "2i", 0.2675, 0.8597, 0.3366], ["Fe", "2i", 0.335, 0.3404, 0.6668], ["Fe", "2i", 0.4011, 0.8033, 0.0059], ["Si", "2i", 0.4708, 0.2501, 0.3273]], "relaxed_in": "r²SCAN", "starting_structure": "a calculated one from the Alexandria database"}, "ground_state": {"method": "r²SCAN", "program": "our DFT code", "energy_above_hull_meV_per_atom": 9, "magnetic_order": "ferromagnetic"}, "notes_on_the_results": {"notes": ["Within 1.5 eV of the Fermi level the density of states, per eV and atom and averaged over about 0.1 eV, is highest (1.73) at the lower end of that range. Within 1.5 eV of the Fermi level it is lowest (0.45) at +0.50 eV.", "The remaining notes are on the crystal's structure and ground state.", "The crystal lies 9 meV per atom above another structure of this formula, one built by analogy with a form of Fe₁₃Co₂, in space group C2/m."]}, "run_times": {"this_property": ["Our DFT code, r²SCAN single point with density of states (15 atoms, 336 k-points, 1,980-point k-mesh for the density of states, spin-polarised): 4.6 min on 16 vCPUs (AMD EPYC)."]}}